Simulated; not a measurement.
{"formula": "Zn2WO4", "space_group": "C2/c", "property": "point defect", "of": {"defect": "interstitial W"}, "method": {"name": "HSE06 supercell at one k-point, with the atoms held where r²SCAN left them after a search in PBEsol, and corrected for its size", "program": "VASP 6.6.1, with our DFT code for the band gap and the permittivities, and pydefect 0.10.1 for the correction"}, "notes": ["Charges from +4 to +2 were calculated, in a supercell of 70 atoms whose images lie 10.2 Å apart. There, at one mean-value k-point, away from Γ, VASP relaxed nine defect structures with PBEsol, and then, with r²SCAN, the best at each charge that the defect held. A relaxation stops, often at its first step in the second functional, once it is predicted to gain under 4 meV more in the first or 8 meV in the second, and that gain is counted. One that runs out of steps may have up to 50 meV left. The size correction (after Kumagai and Oba) uses a static permittivity of 13 to 31 by axis.", "Each charge's spin was chosen at a k-point that splits degenerate levels, and in PBEsol unless another came close there, so a higher one may be the true one. Only its likeliest places were calculated, so a lower one may have been missed. Only the nearest neighbours are listed, so longer bonds may be left out.", "The remaining notes are on the crystal's structure and ground state.", "The gap in r²SCAN is typically 20 to 30% too narrow, by our tests."], "caution": "Some of these results are doubtful; see the notes after them.", "structure": {"cell": {"a": 7.924, "b": 10.906, "c": 4.787, "beta": 115.23}, "sites": [["Zn", "8f", 0.1433, 0.1192, 0.4662], ["W", "4e", 0, 0.6029, 0.25], ["O", "8f", 0.1522, 0.4502, 0.1577], ["O", "8f", 0.1512, 0.2948, 0.676]], "relaxed_in": "r²SCAN", "starting_structure": "a calculated one from the Open Quantum Materials Database"}, "values": {"host_band_gap_eV": 1.87, "stable_charges": null, "transition_levels": [{"charges": "+3/+2", "above_valence_band_eV": 0.28, "below_conduction_band_eV": 1.59}, {"charges": "+2/+1", "above_valence_band_eV": null, "below_conduction_band_eV": null}, {"charges": "+1/0", "above_valence_band_eV": null, "below_conduction_band_eV": null}]}, "ground_state": {"method": "r²SCAN", "program": "our DFT code", "energy_above_hull_meV_per_atom": 92, "magnetic_order": "none"}, "notes_on_the_results": {"notes": ["VASP then ran HSE06 on three of the defect's structures and on the perfect cell, with the atoms held. Those are the states that were stable in r²SCAN or might become so, with any other spin that lay lowest in PBEsol but that neither of the two could hold, and the hybrid hasn't tested any other charge. The valence-band top is the perfect cell's highest level, moved by r²SCAN's step from its k-point to the true top, and the gap of 1.9 eV is HSE06's by our DFT code. These values leave out spin–orbit coupling, which narrows the ground state's gap by 0.05 eV.", "As the Fermi level rises through the gap, the defect's charge seems to go from +3 to +2, then +1, then 0. (+3/+2) lies 0.28 eV above the valence-band top and 1.59 eV below the conduction-band bottom. (+2/+1) isn't settled: at a charge of +1, its electron might trap itself in so polar a crystal, and no distortion that would trap it was calculated. (+1/0) isn't settled: at a charge of +1, its electron might trap itself in so polar a crystal, and no distortion that would trap it was calculated. It isn't known whether the defect can turn negative.", "Counting from the valence-band top, the study from r²SCAN's energies, in the same gap, has (+3/+2) at 0.31 eV; (+2/+1) not settled; (+1/0) not settled. Not all of that study's levels are settled.", "At a charge of +3, with one unpaired electron and 67% of the atoms' spin on one W, it has 6 O at 1.98 to 2.38 Å, and 2 Zn atoms have moved 1.1 to 1.2 Å away from it. At a charge of +2, it has 6 O at 2.10 to 2.29 Å, and 3 Zn atoms have moved 0.9 to 1.1 Å away from it.", "Where W has a partly filled d or f shell, its levels are less sure, since its structures and spins come from semilocal functionals, and a hybrid too can misplace such a shell. That near the valence-band top, and at so high a charge, (+3/+2) may not lie in the gap at all, given the error of the correction for the cell's size."], "on_the_method": {"known_error": "This sort of defect wasn't checked systematically, but donors' levels deeper than 0.1 eV were 0.3 eV from measured ones on average, and anion vacancies' 0.5 eV."}}, "run_times": {"this_property": ["Our DFT code, r²SCAN single point (14 atoms, 60 k-points): 7 s on 4 vCPUs (AMD EPYC).", "Our DFT code, HSE06 single point with band energies (14 atoms, 90 k-points, bands at 4 k-points): 2.4 min on 16 vCPUs (AMD EPYC).", "Our DFT code, r²SCAN single point with band energies (14 atoms, 96 k-points, bands at 4 k-points): 11 s on 4 vCPUs (AMD EPYC).", "Our DFT code, r²SCAN DFPT Γ-point phonons, permittivity and Born charges with their ground state (14 atoms, 144 k-points, further k-points of its own for the field's response): 2.7 min on 16 vCPUs (AMD EPYC).", "pydefect, finite-size charge corrections, 16 runs: 2 to 3 s each on 4 vCPUs (AMD EPYC), summing to 36 s.", "Its runs, timed or not, include those on the perfect crystal, and the semilocal search for the defect's structures."]}}